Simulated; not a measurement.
{"formula": "Pb4GaSb3O13", "space_group": "R3m", "property": "effective masses", "method": {"name": "r²SCAN without spin–orbit coupling or phonons, as the bare bands' conductivity masses, averaged over each edge's carriers at 300 K", "program": "The DFT code and BoltzTraP2 26.3.1", "known_error": "We have no test on bands as narrow as its holes', whose masses depend strongly on the functional, and whose real carriers often hop as small polarons, while in our tests the electrons' masses of 12 semiconductors were 8% off HSE06's."}, "notes": ["A carrier's mass is the harmonic mean over directions.", "The distance to the next band is the least at one k-point, among the states within 0.1 eV of the edge.", "Spin–orbit coupling on its heavy atoms can change the masses markedly.", "Coordinates of k are in the reciprocal axes of the conventional cell.", "The remaining notes are on the crystal's structure and ground state.", "The gap in r²SCAN is typically 20 to 30% too narrow, by our tests.", "With spin–orbit coupling a gap in r²SCAN is usually too narrow, so it needn't be nearer the real one than the gap without."], "values": {"electron_mass_mₑ": 0.29, "electron_masses_by_direction_mₑ": {"in the ab plane": 0.3, "along c": 0.28}, "electron_density_of_states_mass_mₑ": 0.29, "effective_density_of_conduction_states_at_300_K_per_cm3": 3.8e+18, "conduction_bottom_at": "Γ", "distance_to_the_next_conduction_band_eV": 1.22, "hole_mass_mₑ": 3.5, "hole_masses_by_direction_mₑ": {"in the ab plane": 2.8, "along c": 7.3}, "hole_density_of_states_mass_mₑ": 10, "effective_density_of_valence_states_at_300_K_per_cm3": 8.5e+20, "valence_top_at": "near k = (0, 0.59, 0.32)", "distance_to_the_next_valence_band_eV": 0.0}, "structure": {"cell": {"a": 7.444, "c": 17.982}, "sites": [["Pb", "3a", 0, 0, 0], ["Pb", "9b", 0.1643, 0.8357, 0.8365], ["Ga", "3a", 0, 0, 0.5018], ["Sb", "9b", 0.1662, 0.8338, 0.336], ["O", "3a", 0, 0, 0.1261], ["O", "9b", 0.1306, 0.8694, 0.4415], ["O", "9b", 0.132, 0.868, 0.6928], ["O", "9b", 0.2007, 0.7993, 0.2296], ["O", "9b", 0.203, 0.797, 0.9801]], "relaxed_in": "r²SCAN", "starting_structure": "a calculated one from the Materials Project"}, "ground_state": {"method": "r²SCAN", "program": "dft", "energy_above_hull_meV_per_atom": 0, "magnetic_order": "none"}, "run_times": {"this_property": ["r²SCAN single point with band energies, 2 runs (21 atoms, 3×3×3 k-mesh): 8 s (bands at 1 k-point) and 34 s (bands at 32 k-points) on 4 vCPUs.", "r²SCAN single point with band energies, 5 runs (21 atoms, 3×3×3 k-mesh): from 10 s (bands at 41 k-points) to 57 s (bands at 255 k-points) on 16 vCPUs (Intel Xeon), summing to 3.7 min.", "BoltzTraP2, band interpolation and Boltzmann transport (21 atoms, 4 bands, 485 irreducible k-points): 18 s on 4 vCPUs (AMD EPYC).", "Together these used 63 vCPU-minutes."]}}